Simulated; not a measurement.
{"formula": "Sc2O3", "space_group": "C2/m", "property": "point defect", "of": {"defect": "interstitial H"}, "method": {"name": "r²SCAN supercell at one k-point, searched from several starting structures in PBEsol, corrected for its size, and set against HSE06's band edges", "program": "VASP 6.6.1, with our DFT code for the band edges and the permittivity, and pydefect 0.10.1 for the correction", "known_error": "Hydrogen's levels were 0.07 eV from measured ones on average in eight semiconductors, though in wide gaps it came out deep where a shallow state is also seen; formation energies were 0.5 eV off for Schottky and Frenkel pairs, nearly all in halides, and a like calculation of neutral oxygen vacancies was 0.8 eV off."}, "notes": ["Charges from +1 to −1 were calculated, in a supercell of 75 atoms whose images lie 9.5 Å apart. There, at one mean-value k-point, away from Γ, VASP relaxed twelve defect structures with PBEsol, and then, with r²SCAN, the best at each charge that the defect held. A relaxation stops, often at its first step in the second functional, once it is predicted to gain under 4 meV more in the first or 8 meV in the second, and that gain is counted. One that runs out of steps may have up to 50 meV left. The size correction (after Kumagai and Oba) uses a static permittivity of 22 to 26 by axis.", "Only its likeliest places were calculated, so a lower one may have been missed. Only the nearest neighbours are listed, so longer bonds may be left out. HSE06 often makes so wide a gap too narrow, by a few tenths of an eV or, in the widest, by over 2 eV, so levels may lie further from one edge or both than is given, and one just inside the true gap may be missed. The edges' error also passes into the formation energies of charged states, and of those with a shallow or localised carrier.", "The remaining notes are on the crystal's structure and ground state.", "The gap in r²SCAN is typically 20 to 30% too narrow, by our tests."], "caution": "Some of these results are doubtful; see the notes after them.", "structure": {"cell": {"a": 13.244, "b": 3.192, "c": 7.995, "beta": 100.61}, "sites": [["Sc", "4i", 0.1358, 0, 0.4867], ["Sc", "4i", 0.1917, 0, 0.1365], ["Sc", "4i", 0.4689, 0, 0.184], ["O", "2a", 0, 0, 0], ["O", "4i", 0.033, 0, 0.6586], ["O", "4i", 0.2907, 0, 0.3785], ["O", "4i", 0.3263, 0, 0.0349], ["O", "4i", 0.3741, 0, 0.7206]], "relaxed_in": "r²SCAN", "starting_structure": "a calculated one from the Open Quantum Materials Database"}, "values": {"host_band_gap_eV": 5.23, "stable_charges": [1, -1], "transition_levels": [{"charges": "+1/-1", "above_valence_band_eV": 3.62, "below_conduction_band_eV": 1.61}], "formation_energy_with_fermi_level_at_valence_band_top_eV": {"+1": -1.6, "-1": 5.63}, "formation_energy_with_fermi_level_in_mid_gap_eV": 1.01, "growth_for_these_energies": {"favours_the_defect": "most", "chemical_potentials_from_elements_at_0_K_eV": {"H": -0.71}, "in_equilibrium_with": ["H₂ gas at 1000 K and 1 bar"]}}, "ground_state": {"method": "r²SCAN", "program": "our DFT code", "energy_above_hull_meV_per_atom": 66, "magnetic_order": "none"}, "notes_on_the_results": {"notes": ["Aligned by the mean electrostatic potential, HSE06's valence-band top lies 0.66 eV below r²SCAN's, and its conduction-band bottom 0.50 eV above r²SCAN's, whose gap is 4.06 eV with the supercell's settings. Unless it is said below, a deep level stays put while those edges move, so its depth changes by that edge's shift.", "The level (+1/−1) takes more than one electron at once (negative U), and there the charge 0 lies 1.13 eV higher with its electron self-trapped (and its self-interaction taken out).", "At a charge of +1, it has 1 O at 1.08 Å. At a charge of −1, it has 3 Sc at 1.90 to 2.21 Å and 2 O at 2.23 Å.", "These further numbers aren't settled. The distortion that traps the electron costs 0.56 eV, so that its light would peak at 4.19 eV.", "With the Fermi level at the valence-band top, the formation energy is 3.15 eV at a charge of 0. By these runs that charge is never stable.", "H₂ is taken as no richer than at 1000 K and 1 bar, and all else is at 0 K. Steam and hydrogen's other gaseous compounds are counted only as solids at 0 K, so in a crystal that hydrogen reduces easily the true formation energy is higher. With the Fermi level less than 1.60 eV above the valence-band top its energy is below zero, so it would form until it had pushed the Fermi level back.", "The remaining notes are on the crystal's structure and ground state.", "The crystal lies 66 meV per atom above another structure of this formula, a measured one (COD 4501808) in space group Ia-3."]}, "run_times": {"this_property": ["Our DFT code, r²SCAN single point (15 atoms, 60 k-points): 5 s on 4 vCPUs (Intel Xeon 6975P-C).", "Our DFT code, HSE06 single point with band energies (15 atoms, 36 k-points, bands at 4 k-points): 59 s on 16 vCPUs (AMD EPYC).", "Our DFT code, r²SCAN single point with band energies (15 atoms, 144 k-points, bands at 4 k-points): 13 s on 4 vCPUs (Intel Xeon 6975P-C).", "Our DFT code, r²SCAN DFPT Γ-point phonons, permittivity and Born charges with their ground state (15 atoms, 60 k-points, further k-points of its own for the field's response): 23 s on 16 vCPUs (AMD EPYC).", "pydefect, finite-size charge corrections, 16 runs: 2 to 4 s each on 4 vCPUs (Intel Xeon), summing to 39 s.", "Its runs, timed or not, include those on the perfect crystal, and any on an element, but not those behind its hull of competing phases."]}}